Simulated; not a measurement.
{"formula": "BeSnSb2", "space_group": "I-42d", "property": "orbital make-up of the electronic states", "method": {"name": "r²SCAN+rVV10, with Löwdin's projections of the states", "program": "our DFT code", "known_error": "In our tests on 61 crystals, our DFT code and VASP agreed within 0.05 eV on a centre and 1 point on a share nine times in ten, but another choice of orbitals often changes a share by 10 to 60% of itself, and typically moves a centre by 0.1 eV, or by 0.3 for an early metal's d and 0.7 for a metal's p."}, "notes": ["Our DFT code projects the states on free atoms' orbitals, made orthogonal by Löwdin's method, and our own script averages over energy, so counts and shares are approximate.", "A shell's centre is the mean energy of the middle 80% of its filled states, over all its element's atoms, and its marks are the means around their 10% and 90% points. Its count includes its share of the bonds, so a formally empty shell has one too.", "Energies are from the valence-band top, and states are counted down to −17 eV. A shell may have gaps between its marks, so its centre is a mean and needn't be a level. Weight in a distant band can pull a mark far out, and the centre too.", "The shares of the highest filled and the lowest empty state are means over any states that are degenerate with them. Those within 0.3 eV can differ, since a flatter band nearby can outweigh that state.", "The rest of the states lies in shells that aren't named, such as most elements' outer s, or in no orbital, as between the atoms.", "These states are calculated without spin–orbit coupling, which would split Sb 5p and Sn 5p, and could mix or swap the make-up of the band edges.", "The remaining notes are on the crystal's structure and ground state.", "With spin–orbit coupling a gap in r²SCAN+rVV10 is usually too narrow, so it needn't be nearer the real one than the gap without."], "caution": "The crystal's structure or ground state is in some doubt; see the notes after the results.", "values": {"filled_shells": {"Sn 5s": {"electrons_per_atom": 1.4, "centre_eV": -7.96, "lower_mark_eV": -11.1, "upper_mark_eV": -5.0}, "Sn 5p": {"electrons_per_atom": 2.5, "centre_eV": null, "lower_mark_eV": null, "upper_mark_eV": -1.4}, "Sb 5s": {"electrons_per_atom": 1.4, "centre_eV": -9.73, "lower_mark_eV": -11.2, "upper_mark_eV": -5.7}, "Sb 5p": {"electrons_per_atom": 3.3, "centre_eV": -3.04, "lower_mark_eV": -6.2, "upper_mark_eV": -1.2}}, "shares_within_0.3_eV_of_the_valence_band_top_percent": {"Sb 5p": 70, "Sn 5p": 13, "Sb 5s": 1, "the rest": 15}, "shares_within_0.3_eV_of_the_conduction_band_bottom_percent": {"Sb 5p": 56, "Sn 5s": 26, "Sn 5p": 6, "Sb 5s": 1, "the rest": 11}, "shares_of_the_highest_filled_state_percent": {"Sb 5p": 73, "Sn 5p": 12, "Sb 5s": 1, "the rest": 13}, "shares_of_the_lowest_empty_state_percent": {"Sb 5p": 56, "Sn 5s": 28, "Sn 5p": 5, "Sb 5s": 1, "the rest": 9}}, "structure": {"cell": {"a": 6.052, "c": 12.144}, "sites": [["Be", "4a", 0, 0, 0], ["Sn", "4b", 0, 0, 0.5], ["Sb", "8d", 0.1979, 0.25, 0.125]], "relaxed_in": "r²SCAN+rVV10", "starting_structure": "a calculated one, made by putting other elements into a structure from the Materials Project or the Crystallography Open Database and relaxing it with the learned potential PET-OMat"}, "ground_state": {"method": "r²SCAN+rVV10", "program": "our DFT code", "energy_above_hull_meV_per_atom": 0, "magnetic_order": "none"}, "notes_on_the_results": {"notes": ["Part of Sn 5p lies far down, among the s bands, which pull its lower mark down to −9.5 eV, and can pull its centre too, which comes out at −3.56 eV, so neither is given as a value.", "The remaining notes are on the crystal's structure and ground state.", "In r²SCAN+rVV10, a gap as narrow as this crystal's is often half the real one, or less."]}, "run_times": {"this_property": ["Our DFT code, r²SCAN+rVV10 single point with density of states (8 atoms, 6×6×6 k-mesh, 10×10×10 k-mesh for the density of states): 29 s on 16 vCPUs (Intel Xeon)."]}}